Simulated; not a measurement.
{"formula": "Mn2HfF8", "space_group": "C2/m", "property": "relaxed structure and formation energy", "method": {"name": "r²SCAN+U (U = 1.7 eV on Mn)", "program": "dft", "known_error": "On oxides and halides with a U in our tests, it missed measured formation enthalpies by 0.03 eV per atom and volumes by 1% on average. Its competing phases and elements may have used any of our builds. Put on one zero, their energies agreed within 0.13 meV per atom in nine of ten, but about one magnetic run in fifty ended in another state."}, "notes": ["A learned potential took the relaxation's first steps, and DFT finished it. No distortion of lower symmetry was looked for, except any that an order of spins or orbitals brings, so the crystal may be unstable against one.", "The values with spin–orbit coupling rest on a further run, with no atom moved and the spins started along c. All the others leave it out.", "The hull is built from a list of measured and predicted phases of these elements, in the same method. Most of those were relaxed by a learned potential and then loosely by DFT, which in a few left the potential's cell as it was.", "The energies of the metals with a U, and of O₂, F₂ and Cl₂, each have a shift that is fitted to measured formation enthalpies.", "In our tests on fluorides of Cr and Co, the method favoured the metal's higher valence by about 0.2 eV per metal atom, which bears on the energy above the hull.", "A label such as F1 counts that element's sites, in the structure's order.", "The formation energy is relative to Mn's fitted energy, hcp Hf and F₂'s fitted energy.", "Our list of phases has no other structure of this formula, so none was compared.", "Its gap is called direct or indirect in the zone of the magnetic cell, which is twice as large as the crystal's primitive cell and folds its bands.", "In our tests on five chlorides and bromides, the gap in r²SCAN with a U was up to 1.5 eV too narrow. We have tested no fluoride, whose gap may be several eV too narrow.", "r²SCAN+U can choose the wrong magnetic order, or give one to a crystal that really has none."], "values": {"formation_energy_eV_per_atom": -3.426, "energy_above_hull_meV_per_atom": 45, "band_gap_eV": 4.66, "gap_is_direct": false, "least_direct_gap_eV": 4.73, "density_g_per_cm3": 5.07, "volume_Å3_per_atom": 13.1, "magnetic_order": "antiferromagnetic", "kind_of_order_is_decided_in_this_method": true, "net_moment_μB_per_formula_unit": 0.0, "formation_energy_with_spin_orbit_eV_per_atom": -3.424, "band_gap_with_spin_orbit_eV": 4.66, "dimensions_of_bonding": 3, "is_polar": false, "nearest_neighbours_Å": {"Hf–F": 1.99, "Mn–F": 2.09}, "neighbours": {"Mn": "6 F at 2.09 to 2.33 Å [MnF₆ octahedron, uneven bonds, angles 79 to 118°]", "Hf": "6 F (2 at 1.99 and 4 at 2.01 Å) [HfF₆ octahedron, angles 87 to 93°]", "F1": "1 Hf at 1.99 Å and 1 Mn at 2.09 Å (Hf–F–Mn 150°)", "F2": "3 Mn (1 at 2.10, 1 at 2.16 and 1 at 2.33 Å)", "F3": "1 Hf at 2.01 Å and 1 Mn at 2.13 Å (Hf–F–Mn 144°)"}, "shortest_distances_of_other_pairs_Å": {"Mn–Mn": 3.29, "Mn–Hf": 3.94}, "lowest_mixture_of_other_formulas": [{"formula": "MnHfF6", "space_group": "Fm-3m", "share_of_atoms": 0.727, "formation_energy_eV_per_atom": -3.666, "structure_is_from": "the Materials Project"}, {"formula": "MnF2", "space_group": "P4_2/mnm", "share_of_atoms": 0.273, "formation_energy_eV_per_atom": -2.953, "structure_is_from": "the Materials Project"}], "energy_above_that_mixture_meV_per_atom": 45}, "structure": {"cell": {"a": 9.346, "b": 7.128, "c": 4.425, "beta": 102}, "sites": [["Mn", "4i", 0.3639, 0, 0.6828], ["Hf", "2a", 0, 0, 0], ["F", "4i", 0.1466, 0, 0.7327], ["F", "4i", 0.406, 0, 0.2218], ["F", "8j", 0.1205, 0.2043, 0.2432]], "relaxed_in": "r²SCAN+U (U = 1.7 eV on Mn)", "before_relaxation": {"source": "a calculated one from the Alexandria database", "space_group": "C2/m", "cell": {"a": 9.839, "b": 7.199, "c": 4.423, "beta": 93.86}, "sites": [["Mn", "4i", 0.3757, 0, 0.7268], ["Hf", "2a", 0, 0, 0], ["F", "4i", 0.1637, 0, 0.7516], ["F", "4i", 0.405, 0, 0.2399], ["F", "8j", 0.0965, 0.2027, 0.2427]]}}, "notes_on_the_results": {"notes": ["Through its 6 F, Mn shares edges with 2 Mn, and corners with 2 Mn (Mn–F–Mn 160°) and 3 Hf. Through its 6 F, Hf shares corners with 6 Mn.", "Occupations of the d shells' natural orbitals, out of 1 for each spin, with U = 1.7 eV on Mn: Mn, majority 1.00 × 3, 0.99 × 2 and minority 0.07, 0.06, 0.02 × 3."]}, "run_times": {"relaxation_and_ground_state": ["The learned potential PET-OMat, first guess at the structure, which DFT may not use (11 atoms): 12 s on 4 vCPUs (AMD EPYC).", "r²SCAN+U single point, 9 runs (spin-polarised): from 11 s (11 atoms, 64 k-points, light settings) to 20 s (22 atoms, 32 k-points, light settings) on 4 vCPUs (AMD EPYC), summing to 2.5 min.", "r²SCAN+U single point, 12 runs (spin-polarised): from 7 s (22 atoms, 32 k-points, light settings) to 22 s (22 atoms, 144 k-points) on 16 vCPUs (AMD EPYC), summing to 2.3 min.", "r²SCAN+U relaxation, 4 runs (spin-polarised): from 8 s (11 atoms, 64 k-points, 2 steps) to 32 s (22 atoms, 36 k-points, 10 steps) on 16 vCPUs (AMD EPYC), summing to 68 s.", "r²SCAN+U single point with band energies, 3 runs (22 atoms, spin-polarised): from 10 s (3×3×3 k-mesh, bands at 12 k-points) to 25 s (144 k-points, bands at 76 k-points) on 16 vCPUs (AMD EPYC), summing to 55 s.", "r²SCAN+U+SOC single point with band energies (22 atoms, 3×3×3 k-mesh, bands at 12 k-points): 27 s on 16 vCPUs (AMD EPYC).", "Together these used 88 vCPU-minutes."]}}